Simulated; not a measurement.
{"formula": "RbSrAs", "space_group": "P4/nmm", "property": "effective masses", "method": {"name": "r²SCAN+rVV10 without spin–orbit coupling or phonons, as the bare bands' conductivity masses, averaged over each edge's carriers at 300 K", "program": "The DFT code and BoltzTraP2 26.3.1", "known_error": "In our tests against HSE06 with spin–orbit coupling, r²SCAN's mean masses were 8% off for the electrons of 12 semiconductors and 13% off for the holes of nine, which were mostly too light."}, "notes": ["A carrier's mass is the harmonic mean over directions.", "The distance to the next band is the least at one k-point, among the states within 0.1 eV of the edge.", "Spin–orbit coupling splits a degenerate valence top, and can make the holes' density-of-states mass lighter.", "The remaining notes are on the crystal's structure and ground state.", "The gap in r²SCAN+rVV10 is typically 20 to 30% too narrow, by our tests."], "caution": "The crystal's structure or ground state is in some doubt; see the notes after the results.", "structure": {"origin_choice": 2, "cell": {"a": 5.409, "c": 7.957}, "sites": [["Rb", "2c", 0.25, 0.25, 0.3802], ["Sr", "2a", 0.75, 0.25, 0], ["As", "2c", 0.25, 0.25, 0.8077]], "relaxed_in": "r²SCAN+rVV10", "starting_structure": "a calculated one, made by putting other elements into a structure from the Materials Project or the Crystallography Open Database and relaxing it with the learned potential PET-OMat"}, "values": {"electron_mass_mₑ": 0.26, "electron_masses_by_direction_mₑ": {"in the ab plane": 0.23, "along c": 0.34}, "electron_density_of_states_mass_mₑ": 0.26, "effective_density_of_conduction_states_at_300_K_per_cm3": 3.3e+18, "conduction_bottom_at": "Γ", "distance_to_the_next_conduction_band_eV": 1.04, "hole_mass_mₑ": 1.2, "hole_masses_by_direction_mₑ": {"in the ab plane": 1.4, "along c": 0.87}, "hole_density_of_states_mass_mₑ": 1.8, "effective_density_of_valence_states_at_300_K_per_cm3": 6.3e+19, "valence_top_at": "M", "distance_to_the_next_valence_band_eV": 0.0}, "ground_state": {"method": "r²SCAN+rVV10", "program": "dft", "energy_above_hull_meV_per_atom": 26, "magnetic_order": "none"}, "notes_on_the_results": {"notes": ["Two bands meet at the valence top, to within 5 meV.", "The remaining notes are on the crystal's structure and ground state.", "The crystal lies 26 meV per atom above another structure of this formula, one from OQMD in space group Pnma."]}, "run_times": {"this_property": ["r²SCAN+rVV10 single point with band energies, 2 runs (6 atoms, 36 k-points): 6 s (bands at 32 k-points) and 10 s (bands at 86 k-points) on 4 vCPUs (AMD EPYC).", "r²SCAN+rVV10 single point with band energies, 4 runs (6 atoms, 36 k-points): from 6 s (bands at 148 k-points) to 9 s (bands at 320 k-points) on 16 vCPUs (AMD EPYC), summing to 28 s.", "BoltzTraP2, band interpolation and Boltzmann transport (6 atoms, 5 bands, 401 irreducible k-points): 11 s on 4 vCPUs (AMD EPYC).", "Together these used 9.3 vCPU-minutes."]}}